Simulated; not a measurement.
{"formula": "V2Co3Si", "space_group": "P6_3/mmc", "property": "electric field gradients and quadrupole couplings", "method": {"name": "r²SCAN", "program": "dft", "known_error": "In our tests on 74 crystals, none a known magnet or with a U, 83 quadrupole couplings lay typically 10% from the measured ones, but small ones can be far off, and in four salts with nearly degenerate d orbitals Fe's Mössbauer splittings were mostly 1.6 to 3 times too large."}, "notes": ["The gradients are for atoms at rest. Vzz is the tensor's principal value of largest size. A coupling is the size of eQVzz/h, for the isotope's tabulated quadrupole moment Q (Stone, IAEA, INDC(NDS)-0833, 2021).", "The gradients are those of the magnetic state, whose order, uneven filling of the orbitals or slight distortion can give a site a gradient or an asymmetry that the structure's symmetry forbids. Where it makes a site's atoms differ, the largest is given. An NQR line leaves out the hyperfine field of that order, which would split it.", "The remaining notes are on the crystal's structure and ground state.", "r²SCAN puts the magnetic metals Cr, Fe and Co too low in energy beside many of their compounds, so one that has been made can seem unstable, most of all where that element is among its competing phases.", "r²SCAN can give a metal moments that are too large, or that the real one lacks, and can choose the wrong order."], "caution": "Some of these results are doubtful; see the notes after them.", "values": {"sites": {"V": {"Vzz_1e21_V_per_m2": -0.85, "asymmetry": 0.0, "Vzz_axis": "along c (towards a neighbouring V)", "isotope": "51V", "quadrupole_coupling_size_MHz": 1.07, "highest_NQR_line_MHz": 0.23}, "Co": {"Vzz_1e21_V_per_m2": 4.95, "asymmetry": 0.41, "isotope": "59Co", "quadrupole_coupling_size_MHz": 50.2, "highest_NQR_line_MHz": 10.6}, "Si": {"Vzz_1e21_V_per_m2": -3.03, "asymmetry": 0.0}}}, "structure": {"cell": {"a": 4.695, "c": 7.283}, "sites": [["V", "4f", "1/3", "2/3", 0.0634], ["Co", "6h", 0.8281, 0.6562, 0.25], ["Si", "2a", 0, 0, 0]], "relaxed_in": "r²SCAN", "starting_structure": "a calculated one from the Alexandria database"}, "ground_state": {"method": "r²SCAN", "program": "dft", "energy_above_hull_meV_per_atom": 71, "magnetic_order": "antiferromagnetic"}, "notes_on_the_results": {"notes": ["By Löwdin's projections, V's d orbitals hold 3.92 electrons, and dxy + dx²−y² − (dxz + dyz)/2 − dz² is 0.00, with z along the axis of Vzz. These counts move charge from anions to cations, so they compare only between sites with like neighbours, and to about 0.03 electron. A positive imbalance makes Vzz more positive, but uneven p orbitals, which aren't counted, often outweigh it.", "At Co and Si, a coarser mesh of k-points may change the gradient by up to a quarter, or by 0.04 × 10²¹ V/m² where it is small."]}, "run_times": {"this_property": ["r²SCAN single point with electric field gradients, 2 runs (12 atoms, spin-polarised): 53 s (847 k-points) and 2.2 min (1,764 k-points) on 16 vCPUs (Intel Xeon).", "r²SCAN single point (12 atoms, 847 k-points, spin-polarised): 90 s on 16 vCPUs (Intel Xeon).", "Together these used 74 vCPU-minutes."]}}